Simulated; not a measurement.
{"material": "amorphous SiO₂/largely crystalline HfO₂ with an oxide layer of 75% Sc and 25% Ta", "family": "dipole layers between amorphous silica and largely crystalline hafnia", "design": {"dopant": "Ta", "codopant": "Sc", "share": 75}, "added_cations_1e14_per_cm2": {"Sc": 5.44, "Ta": 1.81}, "method": "Learned potentials made this structure. NEP89 quenched the two films, and PET-MAD relaxed them, and then, with every mass set to 25 u, melted the middle of the stack at 5000 K, held it at 3200 K for 4.5 ps, cooled it to 1400 K in 9 ps and then to 100 K, and relaxed it. r²SCAN in our DFT code at 500 eV (PAW, Γ point, dipole correction) then relaxed it for up to 12 steps, towards 0.12 eV/Å. Atoms tagged 0 stayed where the potentials put them, and those tagged 2 moved as one body. The undoped stacks' and crystalline oxides' values were calculated beforehand in our DFT code, with the same PAW files. A threshold shift is the vacuum step of a blank, which is the same stack with a layer of HfO₂, less this stack's.", "check_against_measurements": {"summary": "This method missed its check against measured shifts twice. At first, against the stack with no layer, only three of La, Al, Y, Mg and Sc had the right sign, where four were asked. The blank was brought in after that, and Ti, Ta, Sr and three lanthanides were tried, the last with Y standing in for them in the melt. Differences between layers were then 0.32 V off (root mean square), where 0.25 was allowed and predicting no change gives 0.44. Against the blank, ten of the 11 shifts were too negative, and two of the three measured as positive weren't reproduced. The most negative shift was about twice the largest reported for it, and for the four new elements with negative measured shifts, differences were no better than predicting none. So the check supports a large change's direction, and not its size. Most measured doses are unknown, and two values are inferred from abstracts. The other elements, and the gap, thickness and energy, are unchecked.", "properties": {"threshold shift": {"bar": "missed, with differences between layers 0.32 V off, where 0.25 was allowed and predicting no change gives 0.44, and two of three measured positive shifts not reproduced", "least_change_taken_as_resolved": "0.75 V"}}}, "limits": "There is no silicon channel, gate metal or fixed charge, and the layer was put at the interface by hand. The potentials have no explicit long-range electrostatics. PET-MAD's energies favour large dipoles more than r²SCAN's do, so it probably exaggerates differences between layers. The slab's free faces can set its gap. The melt's height is fixed by an assumed volume for each oxide, which the added thickness mostly repeats.", "zero_of_the_shifts": "The blank only adds HfO₂ to HfO₂, which should shift nothing, yet its vacuum step lies 0.26 ± 0.05 V from that of the stack with no layer, for an unknown cause. So the zero of these shifts is unsure by about that much, and those from the blank were mostly more negative than the measured ones. This layer's mean shift is negative from the blank and positive from the stack with no layer, so the calculation doesn't show which way it moves a threshold.", "cells": 126, "threshold_shift_V": {"mean": -0.131, "standard_error": 0.081}, "added_thickness_angstrom": {"mean": 2.433, "standard_error": 0.022}, "slab_gap_r2SCAN_plus_HSE06_opening_eV": {"mean": 4.92, "standard_error": 0.062}, "energy_per_cation_from_crystalline_oxide_eV": {"mean": 0.223, "standard_error": 0.031}, "single_cells_shifts_V": [1.87, -0.26, 0.46, -1.74, -0.35, -0.12, -0.63, -0.84, 0.29, 0.47, 0.05, -0.37, -1.09, -1.1, -0.56, -0.35, -0.81, -0.19, -1.07, 0.77, -0.39, 0.06, 0.79, 0.18, -0.0, -0.63, -0.98, -1.57, -1.35, 1.02, 0.85, -0.49, -0.36, -0.42, 0.64, -0.44, -0.87, -1.8, -0.42, 0.14, 0.62, -0.83, -0.28, 0.42, 0.02, 0.76, 0.08, -0.45, -0.49, 0.45, -0.89, -0.27, -0.42, 0.1, 0.6, 0.19, -0.02, -0.4, -0.56, 1.15, -1.77, 0.43, -0.39, -0.75, -0.14, 0.43, 0.85, -0.04, -2.72, 1.04, 1.63, 1.23, -0.73, -1.9, 0.46, 0.23, -0.36, -0.34, -0.76, 1.99, -0.32, 0.31, -0.38, 0.67, 0.97, 0.33, -1.82, 0.22, 1.57, -0.72, -0.38, 0.29, -0.97, 1.12, -0.2, 0.09, 0.2, -1.24, -0.17, 0.24, -0.47, -0.17, 1.4, 0.29, -0.32, 1.75, 0.79, -3.03, -1.0, -0.02, 0.52, 0.76, -2.16, -0.09, -0.03, 0.74, -0.62, 0.04, -0.46, 0.82, 1.42, -0.11, -1.45, -2.02, 0.71, -0.2], "report": "Means over 126 cells, each ± its standard error. Of its oxygens, 38% also bind Si and 58% Hf. Its depths have a standard deviation of 2.0 Å.\nTa: effective coordination number 4.9, with Ta–O bonds of 1.93 Å. Of its oxygens, 23% also bind Si and 55% Hf. Its depths have a standard deviation of 1.7 Å.\nAgainst the stack with no layer, Si–O–Si bridges change by −2.1 ± 0.2 a cell, and oxygens on just one Si by +4.3 ± 0.4. Against the blank, whose HfO₂ itself opens about two bridges, they change by −0.1 ± 0.2 and +0.2 ± 0.4.\nThickness added to the stack with no layer: +2.43 ± 0.02 Å. The melt was held 2.43 Å taller, by an assumed 33.5 Å³ for each added cation with its oxygen, so this thickness mostly repeats an input.\nGap of the whole slab: 4.92 ± 0.06 eV, against 5.09 in the blank. It is r²SCAN's mean of 3.79 eV, plus the 1.13 eV that HSE06 adds in 4 of the cells.\nIn r²SCAN the highest filled state lies 95% on O, with 31% in the two unmelted outer layers. In r²SCAN the lowest empty state lies 37% on O, 26% on Hf, 20% on Ta, 15% on Sc, with 28% in the two unmelted outer layers. A state's shares are as our DFT code divides it among the atoms, and another division would give other shares.\nEnergy to take in a cation from Sc₂O₃ (space group 206, relaxed in r²SCAN in VASP) and Ta₂O₅ (space group 15, relaxed in r²SCAN in VASP): +0.22 ± 0.03 eV. It includes what the fast quench leaves in the glass.\nr²SCAN's root mean square force on the melted atoms was 0.20 eV/Å before it relaxed them. The largest force left in a cell has a median of 0.10 eV/Å, and is at most 2.50.", "run_times": ["melt and quench of 2 cells with the learned potential PET-MAD, 64 runs (166 atoms): 2,144 to 5,477 s each on 4 vCPUs (AMD EPYC, Intel Xeon).", "r²SCAN relaxation in our DFT code, 127 runs (166 atoms): 121 to 1,001 s each on 16 vCPUs (AMD EPYC, Intel Xeon).", "HSE06 single point in our DFT code, 4 runs (166 atoms): 422 to 528 s each on 16 vCPUs (AMD EPYC)."]}